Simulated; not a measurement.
{"formula": "Zn2TeSe", "space_group": "R3m", "property": "electric field gradients and quadrupole couplings", "method": {"name": "r²SCAN+rVV10", "program": "dft", "known_error": "In our tests on 74 crystals, 83 quadrupole couplings of various elements lay typically 10% from the measured ones, and within 25% four times in five, though small ones can be far off."}, "notes": ["The gradients are for atoms at rest. Vzz is the tensor's principal value of largest size. A coupling is the size of eQVzz/h, for the isotope's tabulated quadrupole moment Q (Stone, IAEA, INDC(NDS)-0833, 2021). A site's number counts its element's sites in the structure's order.", "Spin–orbit coupling is left out, which can move the gradients at and beside Te. In our tests it moved some heavy elements' by next to nothing, and Bi's in Bi₂Se₃ by over half.", "The remaining notes are on the crystal's structure and ground state.", "Without spin–orbit coupling, a narrow gap in r²SCAN+rVV10 of a compound of Sb, Te, Hg or Tl can be too wide as well as too narrow.", "With spin–orbit coupling a gap in r²SCAN+rVV10 is usually too narrow, so it needn't be nearer the real one than the gap without."], "caution": "The crystal's structure or ground state is in some doubt; see the notes after the results.", "structure": {"cell": {"a": 4.151, "c": 20.311}, "sites": [["Zn", "3a", 0, 0, 0], ["Zn", "3a", 0, 0, 0.4894], ["Te", "3a", 0, 0, 0.6189], ["Se", "3a", 0, 0, 0.1201]], "relaxed_in": "r²SCAN+rVV10", "starting_structure": "a calculated one from the Materials Project"}, "values": {"sites": {"Zn1": {"Vzz_1e21_V_per_m2": -0.23, "asymmetry": 0.0, "Vzz_axis": "along c (towards a neighbouring Se)", "isotope": "67Zn", "quadrupole_coupling_size_MHz": 0.666, "highest_NQR_line_MHz": 0.2}, "Zn2": {"Vzz_1e21_V_per_m2": -0.038, "asymmetry": 0.0, "Vzz_axis": "along c (towards a neighbouring Te)", "isotope": "67Zn", "quadrupole_coupling_size_MHz": 0.112, "highest_NQR_line_MHz": 0.033}, "Te": {"Vzz_1e21_V_per_m2": 6.36, "asymmetry": 0.0}, "Se": {"Vzz_1e21_V_per_m2": -3.62, "asymmetry": 0.0}}}, "ground_state": {"method": "r²SCAN+rVV10", "program": "dft", "energy_above_hull_meV_per_atom": 31, "magnetic_order": "none"}, "notes_on_the_results": {"notes": ["The remaining notes are on the crystal's structure and ground state.", "Another structure of this formula, one from Alexandria in space group I-42d, lies 17 meV per atom below the crystal."]}, "run_times": {"this_property": ["r²SCAN+rVV10 single point with electric field gradients (4 atoms, 392 k-points): 14 s on 4 vCPUs (AMD EPYC)."]}}